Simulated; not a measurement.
{"fragment": "Al(iPr-amd)(CH3)", "formula": "AlC9H20N2", "abbreviations": {"iPr-amd": "N,N'-diisopropylacetamidinate, C8H17N2"}, "face": "θ-CuAl₂(101)", "about": "Part of a network of reactions for the thermal atomic layer deposition of CuAl2 on itself. The slab was cut from the crystal at rev-vdW-DF2's lattice (a = 6.044, c = 4.870 Å), and is 6.3 Å thick, with its lowest 42% of atoms held and Al and Cu outermost. In rev-vdW-DF2 its surface energy is 20% above that of the lowest face that was tried, (001), at chemical potentials midway between those of the film's equilibria with its two neighbouring solids. In rev-vdW-DF2's tests of this slab with Cl, CO and an adatom, a finer k-mesh than the energies' moved an energy of adsorption by up to 0.03 eV (2.5%), a wider cell (where the site was the same) by 0.01 eV (1.1%), and more held layers by 0.11 eV (10.4%), where the percentages are of those energies' mean size. By rev-vdW-DF2's static energies this ending would take up more Al even at the film's Al-poor limit, so a lone fragment here binds to a face that would probably be partly covered. The film is taken to be this form of the crystal, though it may grow in another, or be amorphous.", "method": "Plane-wave PAW DFT. rev-vdW-DF2 made the structures and vibrations, from starts that learned potentials proposed, and r²SCAN+rVV10, optB88-vdW and RPBE are single points on those structures. optB88-vdW is close kin to rev-vdW-DF2, so their agreement shows little, and RPBE has no dispersion, so it binds large fragments too weakly. A star marks what is adsorbed. Each fragment is alone in its cell on a clean face, where a film that grows is crowded and rough. Energies are electronic, with no zero-point energy unless they say so. The slab is Al64Cu32, with its lowest 40 atoms held, in a cell of 1.88 nm² by 25 Å, with a dipole correction. Its k-mesh is 2×2 shifted for structures and 2×2 shifted for energies, which are extrapolated from a Gaussian smearing of 0.2 eV. Each energy had a search for lower electronic states. rev-vdW-DF2's also tested for a magnet, and the other methods have spin only where it found one. Free molecules and solids were relaxed in rev-vdW-DF2 too, in cells and meshes of their own, and each method has one cutoff for them and the slab. Atoms count as bonded within 1.22 times the sum of their covalent radii plus 0.1 Å, and hollows of different stacking aren't told apart. Wavenumbers are with the slab held still, so by the reduced mass the stretch of a bond to one of its atoms is too low, by up to about half where that atom is much the lighter.", "search": "The learned potential PET-MAD relaxed 112 starts, which were made by docking it at random sites. It then tried 96 changes to the lowest. Another learned potential relaxed 144 more starts. DFT relaxed 3 of the proposed structures.", "known_errors": ["Against 9 binding energies of H, O and small molecules on Ru, Rh and Ir, derived from measurements, the mean absolute error was 0.33 eV (29% of the mean size) in rev-vdW-DF2, 0.49 (43%) in r²SCAN+rVV10, 0.33 (29%) in optB88-vdW and 0.29 (25%) in RPBE. In rev-vdW-DF2, all of them were too strong. RPBE's error is mostly that of NH₃ and two alkanes, which it binds too weakly or not at all. In rev-vdW-DF2, 7 differences between them of over 0.2 eV (0.61 on average) were 25% off, and 100% had the right sign. So rev-vdW-DF2 missed our pass mark (0.2 eV and 25%, with differences under 50% off and 85% right in sign). Trends between faces are barely tested. No measured case had a halogen, a precursor or a large ligand, or was on Mo or a compound.", "In all 26 whole reactions that were checked against tabulated enthalpies (of metal halides, carbonyls and RuO₄), all four methods put the way from the gaseous precursor to the film too far uphill, by a mean 1.6 to 1.9 eV a molecule (47% to 57% of the mean size). Their spread doesn't show this error, and how it's shared among the steps is unknown.", "A random 75 early fragments were searched again, about three times as hard and from another seed. In rev-vdW-DF2 that found a state over 0.1 eV lower (3% of a mean formation energy) in 6 of them, by at most 0.8 eV. The larger ones among them had had about 50 to 65 starts on PET-MAD, where later ones have 112."], "first_starts_that_became_something_else_on_PET-MAD": {"Al(iPr-amd)* + CH3*": 8}, "formation_energy_eV": {"reaction": "Al(solid) + 9 CH4(g) + 2 NH3(g) → Al(iPr-amd)(CH3)* + 11 H2(g)", "rev-vdW-DF2": 4.93, "r²SCAN+rVV10": 5.58, "optB88-vdW": 4.57, "RPBE": 8.35, "range": "3.78 eV, 65% of their mean size (1.01 eV without RPBE)", "signs": "agree"}, "in_rev-vdW-DF2": {"bonded": "Al to 1 Al and 1 Cu; N to 1 Al", "bonds_to_the_slab_Å": {"Al1–Cu(s)": [2.39], "Al1–Al(s)": [2.94], "N11–Al(s)": [2.09]}, "own_bonds_Å": {"Al1–C2": 1.97, "Al1–C10": 2.46, "C6–C10": 1.49, "Al1–N11": 2.08, "C10–N11": 1.41, "N11–C12": 1.51, "C12–C14": 1.53, "C12–C18": 1.52, "Al1–N22": 1.97, "C10–N22": 1.31, "N22–C23": 1.47, "C23–C25": 1.53, "C23–C29": 1.52}, "bader_charge_e": 0.36, "bader_charges_e": {"Al1": 2.12, "C2": -0.72, "C6": -0.01, "C10": 0.93, "N11": -1.44, "C12": 0.31, "C14": 0.02, "C18": 0.0, "N22": -1.34, "C23": 0.35, "C25": 0.03, "C29": 0.01}, "work_function_eV": {"clean": 4.58, "with_it": 3.64}, "d_band_centre_of_the_bonded_atoms_when_clean_eV": -3.3, "largest_move_of_a_slab_atom_Å": 0.1, "wavenumbers_cm-1": "37 46 55 68 82 88 100 110 114 122 126 131 142 176 198 214 223 228 246 258 268 274 317 349 380 400 435 459 489 559 587 622 635 640 658 796 830 867 900 905 910 932 934 978 995 1039 1100 1108 1120 1142 1151 1159 1176 1248 1291 1308 1315 1327 1338 1346 1350 1368 1370 1393 1395 1402 1416 1419 1426 1428 1429 1444 1446 1449 1453 1549 2813 2876 2904 2918 2923 2927 2945 2948 2987 2991 2993 2999 3002 3011 3013 3017 3019 3020 3025 3058", "poses_and_their_eV_above_it_on_the_structures_mesh": [["Al to 1 Al and 1 Cu; N to 1 Al", 0.0], ["Al to 1 Al and 1 Cu; N to 1 Al", 0.06]], "structure_Å": "Al1 0.00 0.00 2.02; C2 -1.41 0.53 3.28; H3 -1.27 0.10 4.29; H4 -1.44 1.63 3.38; H5 -2.40 0.22 2.91; C6 3.04 -2.37 2.83; H7 2.76 -3.43 2.90; H8 3.65 -2.08 3.70; H9 3.69 -2.26 1.93; C10 1.85 -1.50 2.64; N11 0.64 -1.98 2.11; C12 0.06 -3.16 2.84; H13 0.60 -4.07 2.52; C14 0.17 -2.99 4.36; H15 -0.29 -3.86 4.85; H16 1.21 -2.93 4.70; H17 -0.36 -2.09 4.69; C18 -1.41 -3.32 2.45; H19 -2.00 -2.44 2.76; H20 -1.52 -3.45 1.36; H21 -1.83 -4.21 2.93; N22 1.80 -0.20 2.81; C23 2.90 0.62 3.32; H24 3.85 0.25 2.89; C25 2.95 0.49 4.85; H26 2.01 0.87 5.29; H27 3.08 -0.54 5.18; H28 3.78 1.09 5.25; C29 2.70 2.07 2.91; H30 2.70 2.18 1.81; H31 3.51 2.70 3.30; H32 1.74 2.45 3.30; Cu(s) 0.16 0.33 -0.34; Al(s) 0.59 -2.08 0.02"}, "run_times": ["a search for a fragment's poses with the learned potential PET-MAD (128 atoms): 2,221 s on 16 vCPUs (Intel Xeon).", "relaxations with a learned potential, and not DFT (128 atoms): 54 s on one shared H100.", "rev-vdW-DF2 relaxation of a slab, 4 runs (96 to 128 atoms): 142 to 491 s each on 16 vCPUs (AMD EPYC, Intel Xeon).", "rev-vdW-DF2 single point on a slab, with a search for lower electronic states, 3 runs (96 to 128 atoms): 40 to 200 s each on 16 vCPUs (AMD EPYC, Intel Xeon).", "r²SCAN+rVV10 single point on a slab, with a search for lower electronic states, 2 runs (96 to 128 atoms): 136 to 371 s each on 16 vCPUs (Intel Xeon).", "optB88-vdW single point on a slab, with a search for lower electronic states, 2 runs (96 to 128 atoms): 31 to 50 s each on 16 vCPUs (AMD EPYC).", "RPBE single point on a slab, with a search for lower electronic states, 2 runs (96 to 128 atoms): 27 to 110 s each on 16 vCPUs (AMD EPYC, Intel Xeon).", "rev-vdW-DF2 force constants of an adsorbate by finite differences in the DFT code, 6 runs (128 atoms): 680 to 1,913 s each on 16 vCPUs (AMD EPYC, Intel Xeon)."]}